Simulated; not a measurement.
{"material": "amorphous SiO₂/largely crystalline HfO₂ with an oxide layer of 75% V and 25% Dy", "family": "dipole layers between amorphous silica and largely crystalline hafnia", "design": {"dopant": "V", "codopant": "Dy", "share": 25}, "added_cations_1e14_per_cm2": {"Dy": 1.81, "V": 5.44}, "method": "Learned potentials made this structure. NEP89 quenched the two films, and PET-MAD relaxed them, and then, with every mass set to 25 u, melted the middle of the stack at 5000 K, held it at 3200 K for 4.5 ps, cooled it to 1400 K in 9 ps and then to 100 K, and relaxed it. r²SCAN in our DFT code at 500 eV (PAW, Γ point, dipole correction) then relaxed it for up to 12 steps, towards 0.12 eV/Å. Atoms tagged 0 stayed where the potentials put them, and those tagged 2 moved as one body. The undoped stacks' and crystalline oxides' values were calculated beforehand in our DFT code, with the same PAW files. A threshold shift is the vacuum step of a blank, which is the same stack with a layer of HfO₂, less this stack's. The learned potential is poor for open 4f shells, so it melted Y in place of Dy, and only the DFT relaxation tells the two apart. There Dy is trivalent, with its 4f electrons held in the core, so their levels are left out of the gap.", "check_against_measurements": "This method missed its check: for six elements, differences between mean shifts were 0.32 V off, where 0.25 was allowed and predicting no change gives 0.44. That supports a large change's direction, and not its size. The other quantities are unchecked. Measured with Dy alone, in other stacks: about −0.25 V from a 1 nm cap, of which an unknown share reached the interface (Van Elshocht et al., Journal of Vacuum Science and Technology B 27, 209, 2009). No measured shift was compared for V.", "limits": "There is no silicon channel, gate metal or fixed charge, and the layer was put at the interface by hand. The potentials have no explicit long-range electrostatics. PET-MAD's energies favour large dipoles more than r²SCAN's do, so it probably exaggerates differences between layers. The slab's free faces can set its gap. The melt's height is fixed by an assumed volume for each oxide, which the added thickness mostly repeats.", "note": "This is one small glass. Its step scatters from glass to glass by 0.6 to 1.2 V, depending on the layer, so only the mean of many is a prediction. A state's shares are as our DFT code divides it among the atoms, and another division would give other shares.", "caution": "Some of these results are doubtful; see the notes after them.", "zero_of_the_shifts": "The blank only adds HfO₂ to HfO₂, which should shift nothing, yet its vacuum step lies 0.26 ± 0.05 V from that of the stack with no layer, for an unknown cause. So the zero of these shifts is unsure by about that much, and those from the blank were mostly more negative than the measured ones. This layer's mean shift is negative from the blank and positive from the stack with no layer, so the calculation doesn't show which way it moves a threshold.", "threshold_shift_of_all_cells_V": {"mean": -0.246, "standard_error": 0.07, "cells": 124, "mean_from_the_stack_with_no_layer": 0.017}, "r2SCAN": {"vacuum_step_hafnia_less_silica_eV": -2.755, "slab_gap_eV": 0.458, "highest_filled_state_shares": {"Si": 0.05, "O": 0.94, "Hf": 0.0, "Dy": 0.0, "V": 0.0}, "lowest_empty_state_shares": {"Si": 0.0, "O": 0.22, "Hf": 0.03, "Dy": 0.0, "V": 0.75}, "threshold_shift_V": 1.514, "largest_force_left_eV_per_angstrom": 0.085, "dopants": {"Dy": {"effective_coordination_number": 5.8, "oxygen_bond_angstrom": 2.317, "share_of_its_oxygens_on_Si": 0.17, "share_of_its_oxygens_on_Hf": 0.5}, "V": {"effective_coordination_number": 4.17, "oxygen_bond_angstrom": 1.744, "share_of_its_oxygens_on_Si": 0.23, "share_of_its_oxygens_on_Hf": 0.58}}, "Si_O_Si_bridges": 45, "oxygens_on_one_Si": 7, "O_O_bonds": 0}, "structure_from_the_learned_potentials": {"cell_angstrom": [10.5, 10.5, 30.0], "elements": "Si Si O O O O Si Si O Si Si Si O O Si O O O O O Si Si Si O Si Si O O Si Si O Si O O O O O Si Si O O O O O O O O O O O Si O Si O O O Si O O O Si O O O O O O O O Si Si O O O O O Hf Hf Hf O O O Hf O O O O O Hf O Hf O Hf O O O O Hf O O Hf O Hf Hf Hf O O Hf Hf O Hf O O O O O Hf O O O O O Hf Hf Hf O Hf O Hf O O O O O O Hf O O O O O Hf O Hf O O O O O O O O Dy O O V O O Dy O O V V O V O O O V V", "tags": "11101110100010000010101010011111000100001110011001001010010111100110010111211111121212222121212112221222111211222212111221212112221111222222112111111111111111111111111111", "positions_angstrom": [[2.124, 0.019, 12.296], [8.367, 0.808, 9.304], [2.014, 5.782, 9.712], [2.651, 1.291, 7.328], [3.95, 0.719, 16.418], [6.721, 1.716, 12.637], [5.494, 5.198, 11.774], [8.625, 1.405, 6.219], [10.262, 8.054, 11.475], [2.862, 2.906, 7.259], [1.826, 6.92, 8.612], [10.411, 3.842, 6.169], [5.897, 6.722, 11.867], [6.499, 3.457, 7.492], [7.624, 4.631, 7.536], [4.256, 3.054, 6.337], [7.015, 5.874, 6.712], [8.949, 10.359, 5.796], [5.064, 0.693, 10.951], [7.37, 8.236, 5.671], [0.185, 9.2, 10.399], [3.783, 0.12, 7.366], [2.887, 4.466, 10.062], [3.461, 9.398, 6.335], [5.778, 0.382, 12.394], [7.291, 8.768, 8.877], [8.755, 1.414, 7.862], [10.004, 5.944, 13.153], [9.586, 4.412, 12.8], [7.916, 3.861, 10.36], [4.594, 8.813, 17.137], [6.77, 8.094, 11.559], [2.096, 7.242, 5.466], [6.136, 8.044, 7.987], [7.091, 1.838, 5.733], [2.58, 4.126, 13.64], [9.135, 4.276, 7.082], [0.604, 6.722, 5.953], [6.324, 7.329, 6.523], [3.176, 3.6, 8.717], [2.294, 1.586, 12.683], [0.846, 10.358, 11.356], [8.074, 2.226, 10.103], [7.843, 4.937, 9.1], [9.776, 2.42, 5.587], [7.734, 7.991, 10.216], [1.169, 8.338, 9.348], [1.421, 3.504, 6.752], [3.222, 7.095, 7.788], [9.189, 4.328, 11.238], [3.409, 7.758, 6.31], [8.639, 8.682, 7.918], [9.565, 7.504, 12.833], [4.869, 7.239, 5.802], [5.384, 8.604, 10.456], [10.0, 7.893, 5.688], [8.78, 8.806, 6.269], [3.207, 9.635, 11.491], [7.026, 10.352, 9.125], [6.601, 4.148, 11.249], [1.808, 3.132, 12.609], [7.995, 7.583, 12.702], [2.005, 3.578, 11.073], [5.224, 0.85, 7.141], [3.758, 9.966, 8.827], [0.268, 3.325, 13.042], [4.218, 4.948, 10.807], [0.204, 5.249, 5.332], [0.657, 6.54, 7.57], [4.377, 9.825, 10.341], [5.748, 2.313, 6.62], [9.533, 10.255, 9.805], [6.1, 4.042, 18.842], [6.173, 2.546, 20.965], [7.883, 2.467, 24.662], [4.778, 0.17, 13.632], [7.353, 5.897, 19.145], [4.847, 4.197, 20.539], [4.637, 7.779, 20.425], [1.966, 9.804, 13.801], [0.01, 0.519, 15.434], [2.633, 5.971, 24.656], [10.12, 7.727, 20.587], [10.324, 2.47, 24.605], [1.018, 2.366, 21.006], [7.885, 5.965, 24.657], [2.626, 9.47, 24.66], [10.278, 7.722, 22.648], [9.029, 7.719, 24.235], [1.042, 3.999, 19.196], [6.442, 9.466, 23.135], [0.912, 9.427, 20.969], [9.03, 0.716, 24.237], [0.935, 5.995, 20.989], [7.556, 4.213, 22.845], [6.253, 7.832, 19.243], [8.923, 9.444, 20.751], [3.776, 0.718, 24.235], [5.029, 0.717, 22.65], [7.558, 0.714, 22.849], [8.632, 0.435, 16.659], [5.029, 7.716, 22.648], [3.777, 7.72, 24.232], [3.779, 4.219, 24.237], [10.345, 0.616, 20.43], [6.08, 9.529, 21.06], [3.845, 1.575, 18.774], [1.193, 5.972, 23.129], [7.428, 9.504, 19.439], [6.177, 5.827, 20.838], [6.443, 5.966, 23.134], [7.557, 7.718, 22.847], [5.029, 4.217, 22.652], [10.28, 0.718, 22.649], [3.444, 7.292, 18.896], [10.326, 5.971, 24.602], [2.291, 5.824, 19.435], [6.377, 0.726, 19.225], [3.506, 2.489, 20.968], [2.307, 7.722, 22.841], [2.308, 0.721, 22.844], [3.818, 9.676, 19.857], [6.442, 2.464, 23.135], [7.555, 2.502, 19.213], [1.19, 9.471, 23.13], [9.076, 0.508, 18.726], [4.858, 0.792, 20.548], [10.321, 9.471, 24.604], [1.193, 2.47, 23.132], [2.632, 2.47, 24.661], [9.045, 2.364, 20.61], [8.728, 7.674, 18.797], [8.908, 6.032, 20.662], [0.779, 7.362, 18.813], [5.068, 9.466, 24.603], [9.03, 4.215, 24.232], [5.074, 2.466, 24.609], [5.075, 5.97, 24.608], [7.878, 9.467, 24.668], [2.308, 4.22, 22.845], [3.64, 5.882, 20.923], [9.993, 4.222, 20.511], [10.279, 4.216, 22.647], [3.155, 10.236, 17.887], [1.476, 1.028, 18.972], [6.081, 8.185, 15.173], [4.074, 4.39, 15.965], [6.102, 2.819, 15.045], [3.392, 4.073, 19.024], [9.907, 9.043, 16.671], [7.316, 9.477, 17.249], [3.542, 6.737, 14.557], [5.013, 2.64, 16.918], [8.637, 4.27, 18.945], [5.128, 4.778, 13.326], [2.296, 2.561, 19.627], [9.961, 6.263, 16.661], [1.972, 9.286, 16.336], [3.985, 9.202, 14.876], [10.229, 8.429, 14.104], [8.107, 1.086, 14.834], [0.686, 9.54, 15.112], [7.352, 2.414, 14.066], [6.731, 9.586, 12.305], [6.171, 8.104, 16.789], [8.368, 3.824, 13.738], [6.756, 6.519, 17.205], [7.477, 1.997, 17.263], [3.821, 5.096, 14.44], [10.022, 7.558, 17.562]]}, "structure_after_r2SCAN": {"cell_angstrom": [10.5, 10.5, 30.0], "elements": "Si Si O O O O Si Si O Si Si Si O O Si O O O O O Si Si Si O Si Si O O Si Si O Si O O O O O Si Si O O O O O O O O O O O Si O Si O O O Si O O O Si O O O O O O O O Si Si O O O O O Hf Hf Hf O O O Hf O O O O O Hf O Hf O Hf O O O O Hf O O Hf O Hf Hf Hf O O Hf Hf O Hf O O O O O Hf O O O O O Hf Hf Hf O Hf O Hf O O O O O O Hf O O O O O Hf O Hf O O O O O O O O Dy O O V O O Dy O O V V O V O O O V V", "tags": "11101110100010000010101010011111000100001110011001001010010111100110010111211111121212222121212112221222111211222212111221212112221111222222112111111111111111111111111111", "positions_angstrom": [[2.132, -0.107, 12.256], [8.37, 0.798, 9.29], [2.026, 5.787, 9.726], [2.651, 1.291, 7.328], [3.939, 0.213, 16.229], [6.768, 1.61, 12.583], [5.492, 5.13, 11.769], [8.625, 1.405, 6.219], [10.248, 7.922, 11.338], [2.862, 2.906, 7.259], [1.826, 6.92, 8.612], [10.411, 3.842, 6.169], [5.828, 6.675, 11.883], [6.499, 3.457, 7.492], [7.624, 4.631, 7.536], [4.256, 3.054, 6.337], [7.015, 5.874, 6.712], [8.949, 10.359, 5.796], [5.07, 0.603, 10.969], [7.37, 8.236, 5.671], [0.166, 9.145, 10.342], [3.783, 0.12, 7.366], [2.869, 4.447, 10.053], [3.461, 9.398, 6.335], [5.843, 0.254, 12.364], [7.291, 8.768, 8.877], [8.755, 1.414, 7.862], [10.082, 5.802, 13.057], [9.63, 4.275, 12.728], [7.922, 3.832, 10.321], [4.608, 8.296, 16.898], [6.776, 7.992, 11.517], [2.096, 7.242, 5.466], [6.136, 8.044, 7.987], [7.091, 1.838, 5.733], [2.594, 3.959, 13.559], [9.135, 4.276, 7.082], [0.604, 6.722, 5.953], [6.324, 7.329, 6.523], [3.176, 3.6, 8.717], [2.33, 1.457, 12.625], [0.82, 10.235, 11.378], [8.054, 2.203, 10.09], [7.843, 4.937, 9.1], [9.776, 2.42, 5.587], [7.73, 7.925, 10.177], [1.199, 8.352, 9.308], [1.421, 3.504, 6.752], [3.222, 7.095, 7.788], [9.228, 4.248, 11.175], [3.409, 7.758, 6.31], [8.639, 8.682, 7.918], [9.581, 7.32, 12.673], [4.869, 7.239, 5.802], [5.404, 8.556, 10.446], [10.0, 7.893, 5.688], [8.78, 8.806, 6.269], [3.215, 9.516, 11.458], [7.026, 10.352, 9.125], [6.63, 4.128, 11.243], [1.811, 2.987, 12.518], [8.011, 7.394, 12.615], [1.979, 3.501, 11.011], [5.224, 0.85, 7.141], [3.758, 9.966, 8.827], [0.277, 3.156, 12.974], [4.195, 4.871, 10.847], [0.204, 5.249, 5.332], [0.657, 6.54, 7.57], [4.385, 9.762, 10.314], [5.748, 2.313, 6.62], [9.534, 10.242, 9.801], [6.059, 3.447, 18.577], [6.117, 1.93, 20.693], [7.83, 1.835, 24.377], [4.883, -0.02, 13.614], [7.32, 5.287, 18.827], [4.806, 3.594, 20.262], [4.623, 7.141, 20.135], [2.01, 9.639, 13.748], [0.038, 0.17, 15.468], [2.58, 5.339, 24.371], [10.091, 7.094, 20.277], [10.271, 1.837, 24.32], [0.97, 1.747, 20.734], [7.832, 5.333, 24.372], [2.573, 8.838, 24.375], [10.225, 7.09, 22.363], [8.976, 7.086, 23.95], [1.018, 3.35, 18.924], [6.389, 8.834, 22.85], [0.874, 8.802, 20.674], [8.977, 0.084, 23.952], [0.898, 5.365, 20.696], [7.502, 3.581, 22.56], [6.227, 7.217, 18.943], [8.894, 8.819, 20.455], [3.723, 0.086, 23.95], [4.976, 0.084, 22.365], [7.505, 0.082, 22.564], [8.579, -0.062, 16.407], [4.976, 7.084, 22.363], [3.724, 7.087, 23.947], [3.726, 3.586, 23.952], [10.297, -0.003, 20.148], [6.048, 8.883, 20.782], [3.826, 0.977, 18.595], [1.14, 5.339, 22.844], [7.401, 8.883, 19.143], [6.127, 5.229, 20.545], [6.39, 5.333, 22.849], [7.504, 7.086, 22.562], [4.976, 3.585, 22.367], [10.227, 0.086, 22.364], [3.446, 6.657, 18.601], [10.272, 5.338, 24.317], [2.268, 5.204, 19.123], [6.346, 0.093, 18.991], [3.438, 1.902, 20.741], [2.254, 7.09, 22.556], [2.255, 0.089, 22.558], [3.781, 9.042, 19.621], [6.389, 1.832, 22.85], [7.507, 1.881, 18.98], [1.137, 8.839, 22.845], [9.017, -0.038, 18.474], [4.827, 0.15, 20.289], [10.268, 8.839, 24.319], [1.14, 1.838, 22.847], [2.578, 1.838, 24.376], [9.01, 1.758, 20.367], [8.714, 7.072, 18.494], [8.86, 5.427, 20.37], [0.74, 6.677, 18.494], [5.014, 8.834, 24.318], [8.977, 3.583, 23.947], [5.02, 1.834, 24.324], [5.022, 5.338, 24.323], [7.825, 8.835, 24.383], [2.254, 3.588, 22.56], [3.584, 5.252, 20.637], [9.954, 3.611, 20.224], [10.226, 3.584, 22.362], [3.16, 9.659, 17.656], [1.458, 0.427, 18.723], [6.048, 7.687, 14.896], [4.046, 4.052, 15.899], [6.217, 2.631, 15.019], [3.374, 3.431, 18.73], [9.911, 8.551, 16.48], [7.308, 8.894, 16.96], [3.5, 6.481, 14.569], [4.938, 2.209, 16.712], [8.604, 3.647, 18.674], [5.171, 4.651, 13.324], [2.266, 1.938, 19.384], [9.848, 5.786, 16.248], [1.984, 8.782, 16.169], [4.028, 8.881, 14.68], [10.244, 8.262, 13.93], [8.233, 0.897, 14.668], [0.723, 9.233, 14.992], [7.449, 2.269, 13.995], [6.837, 9.486, 12.26], [6.153, 7.534, 16.505], [8.418, 3.713, 13.685], [6.738, 5.937, 16.91], [7.351, 1.398, 17.059], [3.829, 4.855, 14.408], [9.995, 7.004, 17.239]]}, "notes_on_the_results": {"known_limit": "Where our DFT code holds a lanthanide's 4f shell in the core, it uses pslibrary's PAW files with an added f projector. That projector was set by agreement with VASP, so a repeat in VASP isn't wholly independent. "}, "run_times": ["melt and quench of 2 cells with the learned potential PET-MAD, 64 runs (170 atoms): 2,067 to 5,485 s each on 4 vCPUs (AMD EPYC, Intel Xeon).", "r²SCAN relaxation in our DFT code, 127 runs (170 atoms): 118 to 1,572 s each on 16 vCPUs (AMD EPYC, Intel Xeon).", "HSE06 single point in our DFT code, 4 runs (170 atoms): 917 to 1,765 s each on 16 vCPUs (AMD EPYC, Intel Xeon)."]}